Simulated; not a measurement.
{"material": "amorphous Zn₄₆In₃₅Ga₁₉ oxide", "nominal_atomic_percent": {"Ga": 8.37, "In": 15.42, "O": 55.95, "Zn": 20.26}, "how_its_cells_were_made": "The learned potential PET-MAD-S 1.6 cooled 6 melts of about 101 atoms (starting temperature 3000 to 3800 K) at 66 to 250 K/ps, with its pressure corrected to DFT's, to 45% of their starting temperature, and then to 300 K in a few ps. VASP, in r²SCAN+rVV10 without spin, then relaxed each glass's atoms and volume at 0 K. Springs kept the hot anions from pairing. So fast a quench leaves more disorder than a real glass has, and the composition may really crystallise or unmix.", "cell": "Number 4 of 6. One cell's values scatter about the glass's.", "atoms_in_the_cell": {"Ga": 9, "In": 15, "O": 56, "Zn": 20}, "structure": {"method": "A learned potential's quench, last relaxed in r²SCAN+rVV10 by our DFT code.", "cubic_cell_side_angstrom": 10.827, "positions_angstrom": {"Ga": [[7.8, 1.6, 8.58], [0.27, 8.9, 7.99], [4.46, 7.96, 0.89], [4.0, 3.9, 0.81], [5.54, 2.34, 3.55], [10.58, 2.34, 1.65], [7.97, 4.77, 7.87], [1.72, 6.36, 1.82], [8.85, 7.22, 6.15]], "In": [[10.74, 0.11, 4.27], [10.21, 2.89, 7.08], [2.87, 9.58, 9.52], [4.72, 1.67, 9.17], [9.13, 8.19, 3.02], [6.17, 5.69, 2.75], [3.64, 10.64, 5.63], [4.23, 8.34, 3.74], [5.96, 9.15, 7.34], [3.0, 2.86, 6.14], [10.59, 4.68, 10.49], [4.55, 0.41, 1.42], [5.62, 5.58, 5.96], [8.33, 2.95, 4.71], [10.79, 0.49, 10.1]], "O": [[2.92, 7.85, 1.94], [2.76, 5.2, 0.88], [1.84, 6.28, 6.27], [8.87, 2.64, 2.73], [8.58, 10.22, 3.61], [7.66, 5.81, 6.35], [5.33, 9.54, 0.44], [4.09, 2.5, 2.06], [1.28, 10.62, 8.61], [5.01, 7.14, 7.19], [3.5, 10.28, 2.93], [9.6, 1.36, 8.49], [3.79, 3.36, 9.89], [6.77, 1.59, 4.94], [1.42, 2.59, 7.52], [9.97, 7.25, 7.68], [4.24, 1.39, 7.2], [8.78, 8.54, 1.03], [6.28, 0.9, 2.49], [1.35, 5.0, 9.14], [7.03, 0.24, 7.6], [10.67, 9.81, 6.42], [3.94, 9.59, 7.65], [4.75, 3.9, 6.6], [5.44, 9.56, 5.13], [9.89, 9.33, 9.37], [4.56, 6.23, 4.26], [7.92, 8.75, 6.64], [0.53, 6.69, 0.41], [2.74, 8.66, 5.21], [0.35, 9.15, 3.25], [9.56, 0.93, 0.85], [0.86, 1.3, 2.74], [9.74, 4.57, 8.3], [9.91, 7.37, 4.75], [6.39, 3.98, 3.98], [9.61, 1.33, 5.62], [3.56, 0.53, 10.41], [4.11, 1.74, 4.57], [3.97, 7.4, 10.05], [1.8, 0.79, 5.29], [1.27, 9.74, 0.28], [6.62, 5.14, 9.0], [7.7, 3.01, 7.22], [8.16, 6.21, 2.94], [2.14, 3.73, 4.45], [9.93, 4.12, 5.36], [0.57, 2.56, 10.64], [5.65, 4.7, 1.01], [1.77, 7.95, 8.55], [0.06, 4.2, 1.99], [5.69, 7.67, 2.24], [1.29, 6.23, 3.55], [8.68, 4.47, 0.27], [6.76, 8.25, 9.28], [6.63, 2.11, 9.89]], "Zn": [[2.29, 6.43, 9.95], [5.52, 6.67, 9.06], [8.94, 4.66, 2.17], [2.51, 2.04, 3.38], [8.8, 10.59, 6.63], [2.76, 5.56, 4.71], [5.89, 2.27, 6.5], [0.35, 4.51, 3.96], [6.83, 10.57, 4.3], [6.93, 4.0, 10.56], [0.52, 5.8, 7.56], [0.98, 7.85, 4.76], [10.56, 8.46, 0.22], [7.09, 8.85, 0.35], [1.03, 0.6, 6.98], [1.82, 9.74, 2.11], [3.08, 7.7, 6.98], [8.51, 8.19, 8.71], [1.96, 3.13, 9.37], [8.17, 0.82, 2.09]]}}, "density": {"method": "The volume that VASP's r²SCAN+rVV10 gave after the learned potential's quench.", "known_error": "It was 4% from the measured density (root mean square) in 45 oxide glasses and dense films.", "g_per_cm3": 5.96}, "thermal_conductivity": {"method": "Calculated by the harmonic theory of Allen and Feldman, in r²SCAN+rVV10 without spin, by our plane-wave PAW DFT code. That relaxed the cell's atoms again at its volume, to 0.003 eV/Å, and found its force constants by perturbation theory, at 500 eV and Γ. They were interpolated to 4×4×4 wavevectors, with the long-ranged forces of the Born charges. A mode's diffusivity sums its couplings to the others by the heat flux, and we gave that sum's delta function a Gaussian's standard deviation of 0.94 meV, which is four spacings of the lower half of the modes. The modes have Bose–Einstein statistics, and the structure is frozen at every temperature. Anharmonicity, the long free paths of sound waves, any electrons' heat and a film's interfaces are left out.", "known_error": "It usually reads low, and it failed its check on films. For about 55 bulk oxide glasses at room temperature, it gave a median 0.8 of the measured value, and 0.65 to 1.1 for eight in ten. About a quarter of those were measured as diffusivities, which we multiplied by our own heat capacities. For 19 oxide and nitride films the median was 0.8 too, but that range was 0.5 to 1.6, and it predicted the changes between one laboratory's films no better than assuming none. In–Zn and In–Ga–Zn oxides read 0.45 to 0.75, and no oxide of Hf or Zr could be checked. Other temperatures are nearly unchecked, and the cold values can be much lower still, as Si₃N₄'s was at 100 K.", "at_300_k_w_per_m_k": 0.758, "along_x_y_and_z_at_300_k_w_per_m_k": [0.845, 0.727, 0.701], "by_temperature_w_per_m_k": {"100 K": 0.45, "150 K": 0.578, "200 K": 0.662, "250 K": 0.719, "300 K": 0.758, "400 K": 0.804, "500 K": 0.829, "600 K": 0.844}}, "dielectric_response": {"method": "Perturbation theory in r²SCAN+rVV10 by our DFT code, on a shifted 2×2×2 mesh, with the ions' part from the harmonic modes at Γ. One soft mode can dominate that part in a cell.", "known_error": "These weren't themselves checked against measurements. In 356 oxide cells both constants were a median 2% above those of a method in VASP, whose static constant erred by about 25% against measured oxides. That one was 1.6 to 1.8 times too high for five of nine films with much La or Zr, and only 0.4 to 0.6 of the four highest measured constants, those of Nb₂O₅, SrTa₂O₆, LaLuO₃ and a bismuth borate.", "electronic_dielectric_constant": 4.23, "static_dielectric_constant": 13.8, "mean_born_charges_e": {"Ga": 2.82, "In": 3.21, "O": -2.07, "Zn": 2.11}}, "notes_on_the_results": {"remarks": ["1 of the 6 melts showed Bragg peaks at first, and ended amorphous only when cooled again, faster."]}, "run_times": ["r²SCAN+rVV10 relaxation, perturbation theory with a field and Allen–Feldman sums in our DFT code (100 atoms): 561 s on 16 vCPUs (AMD EPYC)."]}